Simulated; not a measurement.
{"property": "adsorption energy", "adsorbate": "SF4", "adsorbate_name": "sulfur tetrafluoride", "adsorbate_formula": "F4S", "surface": "bare TiN(100)", "series": ["Adsorption of fluorinating gases on bare TiN(100), changing the gas", "Adsorption of compounds of S on bare TiN(100), changing the ligands", "Adsorption of the compounds MF4 on bare TiN(100), changing the central atom M", "Adsorption of SF4 on the metals, nitrides and oxides that meet in selective deposition, changing the surface"], "definition": "The energy of the slab with one adsorbate, less those of the relaxed clean slab and the free adsorbate, so that a negative one means binding. It has no zero-point, thermal or spin–orbit term.", "method": "Plane-wave PAW DFT, with a dipole correction and Gaussian smearing of 0.2 eV, extrapolated to none. r²SCAN+rVV10 relaxed the slabs at a cutoff of 570 eV with a shifted 2×2 mesh, and their energies are single points with a Γ-centred 3×3 mesh. rev-vdW-DF2 and vdW-DF2 each relaxed the lowest structure and its references again, with no search of its own (so a looser form may be lower in it) and with the slab scaled to its own lattice, at 510 eV (570 for vdW-DF2). The free adsorbate is in a box, at Γ with 0.01 eV of smearing. The DFT code's cutoffs are the middle of a smooth edge, and its single points have its search for lower electronic states. The slab's runs have no spin.", "slab": "The slab was cut from the bulk crystal, with 4 atomic layers. The lowest 2 are held at the bulk's places. Its cell has 52 Ti and 52 N, and one adsorbate on one side, which is 0.86 per nm².", "search": "The learned potential PET-MAD with D3 and another learned potential proposed poses from 208 starts and 48 further moves. DFT took a few steps in 13 trials, and went on to relax 4. The search was for the whole molecule, and didn't look for its reactions, whose products may lie much lower. Starts were put in contact, so a barrier may lie between the gas and a structure here.", "known_errors": "Against 5 measured energies of small molecules on RuO₂, IrO₂ and TiN, r²SCAN+rVV10 failed our check. It missed them by 0.47 eV on average (41% of their mean), mostly binding too strongly. The other methods' errors in the energies were 31% in rev-vdW-DF2, 17% in vdW-DF2 and 36% in RPBE. None of those adsorbates split or took the slab's atoms. Against the RPA on its own structures, on Cu, Ru, Mo and TiN, r²SCAN+rVV10 bound molecules more strongly by 0.42 eV on average (44%, in 38 cases), and atoms and radicals by 0.45 eV (12%, in 17). rev-vdW-DF2 did so by 21% and 13%. In 70 random cases, two searches that were at least as thorough as this one differed by over 0.05 eV in five (by up to 1.2 eV, or about 50%), and in a sixth only one of them found a minimum with the molecule whole. So a lower structure is missed in a few per cent or more. In 25 cases, 1.3 to 2 times the area moved the energy by 0.02 eV on average (1%), and 0.19 at most. On ten metallic faces two more held layers moved CO's and O's energies by 0.06 eV on average (2%), and by 0.13 at most. ", "outcome": "No start stayed whole when DFT relaxed it, even one that began with no bond to the surface, so there is no value for the whole adsorbate. The rest is for the lowest product of those starts or of the same at other sites, which needn't be the lowest that there is.", "energy_of_that_product_eV": {"r²SCAN+rVV10": -8.2, "rev-vdW-DF2": -7.37, "vdW-DF2": -8.54}, "agreement": "The 3 functionals agree on the sign. They span 1.17 eV, or 14% of r²SCAN+rVV10's value.", "in_r²SCAN+rVV10": {"geometry": {"about": "A bond here is a distance within 0.4 Å of the sum of two covalent radii, or 0.3 Å with H.", "binding": "It is split into FS (bonded to the surface's Ti) and 3 × F (bonded to the surface's Ti). Within the adsorbate 3 S–F bonds opened.", "bonds_to_the_surface": {"adsorbate F (which had bonds to 1 S) to surface Ti (which had 5 N among its neighbours)": {"ang": [1.78, 1.79, 1.79], "bond_index_ICOBI": [0.87, 0.86, 0.86]}, "adsorbate S (which had bonds to 4 F) to surface Ti (which had 5 N among its neighbours)": {"ang": [2.46, 2.57], "bond_index_ICOBI": [0.6, 0.48]}}, "height_of_its_lowest_S_over_the_outermost_N_and_Ti_ang": 2.01, "its_most_changed_bonds_free_and_adsorbed_ang": {"S–F": [[1.562, 1.656]]}, "largest_move_in_the_slab_but_for_H_ang": {"Ti": 0.34}, "shortest_distance_to_its_periodic_images_ang": 6.58}, "rVV10's_term_within_the_whole_eV": -0.3, "bader_charges_e": {"net_on_the_adsorbate's_atoms": -2.51, "at_its_closest_bonds_before_and_after": {"adsorbate F (which had bonds to 1 S)": [-0.66, -0.65], "adsorbate S (which had bonds to 4 F)": [2.69, 0.12], "surface Ti (which had 5 N among its neighbours)": [1.84, 2.09]}}, "dipole_of_the_free_adsorbate_debye": 0.59, "work_function_clean_and_covered_eV": [2.78, 4.87], "d_band_centre_of_the_clean_site_from_the_fermi_level_eV": {"Ti": 0.83}, "other_relaxed_structures": [{"binding": "It is split into F2S (bonded to the surface's Ti) and 2 × F (bonded to the surface's Ti). Within the adsorbate 2 S–F bonds opened.", "energy_from_the_same_zero_eV": -5.23}], "structure": {"about": "In Å, from the slab's nearest atom, with z along the outward normal.", "cell_ang": [[10.77, 0.0, 0.0], [0.0, 10.77, 0.0], [0.0, 0.0, 27.0]], "adsorbate": ["S -3.71 0.54 1.78", "F -0.83 4.18 1.80", "F -2.75 -0.30 2.83", "F 0.04 -0.01 1.79", "F -5.06 3.43 1.79"], "nearest_atoms_of_the_slab": ["Ti 0.00 0.00 0.00", "Ti -0.85 4.15 0.01", "Ti -5.00 3.36 0.00", "N -4.62 1.30 -0.29", "Ti -4.16 -0.83 -0.21", "Ti -2.51 1.64 -0.21", "N -5.40 5.42 -0.23", "N -2.01 -0.45 -0.31", "N 2.07 0.43 -0.23", "N -7.07 2.92 -0.23", "N 0.41 -2.08 -0.23", "N -1.25 6.23 -0.23", "N 1.24 4.57 -0.22", "N -0.43 2.07 -0.22", "N -2.92 3.74 -0.23", "Ti -7.46 4.99 -0.34", "Ti 2.47 -1.65 -0.33", "Ti -6.65 0.85 -0.33", "Ti 0.82 6.62 -0.33", "Ti -3.32 5.82 -0.33", "Ti 1.63 2.50 -0.34", "N -6.22 -1.23 -0.19", "Ti -1.65 -2.47 -0.33"]}}, "as_the_other_functionals_relaxed_it": {"rev-vdW-DF2": {"lattice_longer_by_percent": 0.1, "bond_from_its_F_to_Ti_ang": 1.8}, "vdW-DF2": {"lattice_longer_by_percent": 2.5, "bond_from_its_F_to_Ti_ang": 1.82}}, "orbital_levels_from_the_vacuum_eV": {"about": "An empty level within 1.2 eV of the vacuum is left out.", "r²SCAN+rVV10": {"free_adsorbate": {"highest_filled": -8.72, "lowest_empty": -3.04}}}, "runs_below": "They are those on the slab with its adsorbate, and any that ran out of memory. The references' had like inputs, and are left out with their warnings. The first steps were stopped after six on purpose, which the DFT code can call a failure.", "run_times": ["relaxations with a learned potential, and not DFT (109 atoms): 38 s on one shared H100.", "search for poses with the learned potential PET-MAD-S 1.6.0 and D3 (109 atoms): 553 s on 16 vCPUs (AMD EPYC).", "r²SCAN+rVV10 first steps from several poses in the DFT code, 5 runs (109 atoms): 184 to 1,251 s each on 8 vCPUs (AMD EPYC).", "r²SCAN+rVV10 relaxation, 4 runs (109 atoms): 173 to 1,424 s each on 8 vCPUs (AMD EPYC, Intel Xeon).", "r²SCAN+rVV10 single point, 2 runs (109 atoms): 414 to 553 s each on 16 vCPUs (AMD EPYC, Intel Xeon).", "run in the DFT code that needed more memory: 362 s on 8 vCPUs (AMD EPYC).", "rev-vdW-DF2 relaxation (109 atoms): 137 s on 8 vCPUs (AMD EPYC).", "rev-vdW-DF2 single point (109 atoms): 66 s on 16 vCPUs (AMD EPYC).", "vdW-DF2 relaxation (109 atoms): 174 s on 8 vCPUs (AMD EPYC).", "vdW-DF2 single point (109 atoms): 74 s on 16 vCPUs (AMD EPYC)."]}